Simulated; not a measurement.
{"formula": "Tl2HgSnSe4", "space_group": "I-42m", "property": "Seebeck coefficient against doping and temperature", "of": {"carriers": "electrons"}, "method": {"name": "Boltzmann equation at a constant relaxation time, on r²SCAN's bands with spin–orbit coupling and without rVV10", "program": "The DFT code and BoltzTraP2 26.3.1", "known_error": "In our tests on 18 doped crystals with gaps under 1 eV in r²SCAN, it missed 76 measured coefficients by 24 μV/K in the median, and nine in ten by under 100."}, "notes": ["BoltzTraP2 interpolated the bands from 189 k-points that symmetry leaves distinct, and misses further points near the edges by about 1 meV.", "Each mass is that of one parabolic band with as many electrons and the same conductivity or Seebeck coefficient. Those are of the electrons alone, and count the undoped crystal's own among them.", "The values without an axis are for grains of all orientations side by side.", "While one sign of carrier conducts, the coefficient depends on how the relaxation time changes with energy, and not on its length. The second set of values has scattering in proportion to the density of states, which in doped crystals missed measurements by more, nearly always falling short, and sometimes had the wrong sign.", "The highest power factor is sought among the dopings of 10¹⁷ to 10²¹ per cm³ that give the coefficient the carriers' own sign, and leave the Fermi level within 0.5 eV of the gap.", "Doping only moves the Fermi level in the static crystal's bands, which is crude at 10²¹ per cm³. Phonon drag and polarons are left out, and whether the crystal can be so doped or so heated isn't calculated.", "The remaining notes are on the crystal's structure and ground state.", "Without spin–orbit coupling, a narrow gap in r²SCAN+rVV10 of a compound of Sb, Te, Hg or Tl can be too wide as well as too narrow."], "caution": "Some of these results are doubtful; see the notes after them.", "structure": {"cell": {"a": 8.029, "c": 6.931}, "sites": [["Tl", "4c", 0, 0.5, 0], ["Hg", "2a", 0, 0, 0], ["Sn", "2b", 0, 0, 0.5], ["Se", "8i", 0.1749, 0.1749, 0.2681]], "relaxed_in": "r²SCAN+rVV10", "starting_structure": "a calculated one from the Materials Project"}, "values": {"net_doping_per_cm3": [1e+18, 1e+19, 1e+20, 1e+21], "seebeck_coefficient_microvolt_per_K": {"300 K": [-512, -316, -137, -37], "600 K": [-603, -408, -217, -70], "900 K": [-395, -454, -266, -96]}, "seebeck_coefficient_with_scattering_by_density_of_states_microvolt_per_K": {"300 K": [-444, -254, -94, -10], "600 K": [-538, -345, -161, -23], "900 K": [-137, -383, -205, -41]}, "seebeck_coefficient_by_axis_microvolt_per_K": {"a": {"300 K": [-501, -306, -131, -36], "600 K": [-594, -399, -210, -70], "900 K": [-328, -446, -261, -97]}, "c": {"300 K": [-536, -338, -149, -37], "600 K": [-620, -423, -229, -69], "900 K": [-525, -467, -273, -94]}}, "conductivity_over_relaxation_time_1e18_per_ohm_m_s": {"300 K": [0.059, 0.6, 6.4, 60], "600 K": [0.062, 0.62, 6.3, 56], "900 K": [0.11, 0.61, 6.0, 52]}, "conductivity_over_relaxation_time_by_axis_1e18_per_ohm_m_s": {"a": {"300 K": [0.061, 0.61, 6.2, 52], "600 K": [0.06, 0.6, 5.9, 50], "900 K": [0.1, 0.56, 5.5, 46]}, "c": {"300 K": [0.054, 0.56, 6.8, 76], "600 K": [0.067, 0.68, 7.1, 70], "900 K": [0.11, 0.7, 7.0, 63]}}, "undoped_seebeck_coefficient_microvolt_per_K": {"600 K": -139, "900 K": -138}, "undoped_seebeck_coefficient_with_scattering_by_density_of_states_microvolt_per_K": {"600 K": 224, "900 K": 144}, "undoped_seebeck_coefficient_by_axis_microvolt_per_K": {"a": {"600 K": -13, "900 K": -41}, "c": {"600 K": -494, "900 K": -377}}, "undoped_conductivity_over_relaxation_time_1e18_per_ohm_m_s": {"600 K": 0.004, "900 K": 0.083}, "undoped_conductivity_over_relaxation_time_by_axis_1e18_per_ohm_m_s": {"a": {"600 K": 0.0044, "900 K": 0.088}, "c": {"600 K": 0.0031, "900 K": 0.071}}, "undoped_carriers_of_each_sign_per_cm3": {"600 K": 3.5e+16, "900 K": 7.8e+17}, "fermi_level_above_the_conduction_band_bottom_eV": {"300 K": [-0.08, -0.02, 0.07, 0.3], "600 K": [-0.22, -0.1, 0.04, 0.29], "900 K": [-0.36, -0.21, -0.01, 0.27]}, "conductivity_mass_in_electron_masses": {"300 K": [0.48, 0.47, 0.44, 0.47], "600 K": [0.45, 0.45, 0.45, 0.5], "900 K": [0.47, 0.47, 0.47, 0.55]}, "seebeck_mass_in_electron_masses": {"300 K": [1.2, 1.2, 1.2, 1.2], "600 K": [1.2, 1.2, 1.2, 1.2], "900 K": [1.2, 1.2, 1.2, 1.1]}, "highest_power_factor_over_relaxation_time_1e10_W_per_m_K2_s": {"300 K": 12, "600 K": 36, "900 K": 57}, "doping_at_that_power_factor_per_cm3": {"300 K": 1e+20, "600 K": 3e+20, "900 K": 4e+20}, "seebeck_coefficient_at_that_power_factor_microvolt_per_K": {"300 K": -114, "600 K": -132, "900 K": -155}, "gap_of_these_bands_eV": 0.75}, "ground_state": {"method": "r²SCAN+rVV10", "program": "dft", "energy_above_hull_meV_per_atom": 0, "magnetic_order": "none"}, "notes_on_the_results": {"notes": ["The undoped crystal's own electrons and holes change the coefficient by 10 μV/K or more up to 10¹⁸ per cm³ at 900 K, and the second set's often at heavier doping and lower temperature too. Those values hang on the gap, and on giving electrons and holes the same relaxation time. r²SCAN usually makes a gap too narrow. HSE06 gives these bands a gap of 0.91 eV.", "The bands have a gap of 0.75 eV, against a gap of 0.83 eV without spin–orbit coupling.", "Within 0.3 eV of their bottom, the conduction bands have minima at the zone-boundary point k = (1, 0, 0) (one valley) and at a point near k = (0.5, 0.5, 0.25) (4 valleys, 0.02 eV higher). Here k is in the reciprocal axes of the conventional cell. Valleys with a barrier of under 15 meV between them count as one.", "The undoped values hang on the gap, and the coefficient above all on the assumption that electrons and holes have the same relaxation time. At 600 and 900 K the two sets disagree even in its sign, so the bands alone don't settle it. At 600 K they hold only for a perfect crystal, since a real one's defects can outnumber so few carriers. At 300 K the gap is too wide for the sums to give them."]}, "run_times": {"this_property": ["r²SCAN single point, 2 runs (8 atoms): 9 s (45 k-points) and 14 s (192 k-points) on 4 vCPUs (AMD EPYC).", "r²SCAN single point with band energies, 2 runs (8 atoms, 5×5×5 k-mesh): 12 s (bands at 9 k-points) and 20 s (bands at 60 k-points) on 4 vCPUs (AMD EPYC).", "r²SCAN+SOC single point with band energies, 3 runs (8 atoms, 5×5×5 k-mesh): from 18 s (bands at 27 k-points) to 39 s (bands at 97 k-points) on 16 vCPUs (AMD EPYC), summing to 91 s.", "BoltzTraP2, band interpolation and Boltzmann transport (8 atoms, 14 bands, 189 irreducible k-points): 5 s on 4 vCPUs (AMD EPYC).", "BoltzTraP2, band interpolation and search for valleys (8 atoms, 14 bands, 189 irreducible k-points): 3 s on 4 vCPUs (AMD EPYC).", "Together these used 28 vCPU-minutes."]}}